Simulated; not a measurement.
{"formula": "AgZnCr4Se8", "space_group": "F-43m", "property": "lattice thermal conductivity", "of": {"temperature_K": 300}, "method": {"name": "the phonons' Boltzmann equation with three-phonon, four-phonon and isotope scattering but none by electrons or spins, and wave-like tunnelling between branches, on forces from r²SCAN", "program": "The DFT code, phono3py 4.13 and FourPhonon 1.3, with our own scripts for the force constants", "known_error": "In our test on six metals, against the lattice's part in published calculations that have the electrons' scattering, three came within 15% and three were about 2 to 4 times too high, and four carbides and nitrides that we checked for their high values were 4 to 9 times too high."}, "notes": ["The crystal is taken as perfectly ordered, and any mixing of its elements on one kind of site, as in a solid solution, would usually lower the conductivity, and greatly if their masses differ widely.", "The conductivity is a mean over directions, for the perfect lattice as it is at 0 K, whether or not that survives to this temperature.", "The force constants were fitted to the forces in 56 randomly displaced supercells, without the long-range forces of Born charges, which need a gap.", "The forces are those of the ferromagnetic state that was calculated, at 0 K. Heat that the spins carry is left out, and so is their scattering of phonons. That scattering would lower the lattice's part, above all where the spins are disordered.", "In r²SCAN the crystal has no gap, or one of under 0.1 eV. Heat that electrons carry, which is most of a good metal's, is left out, and so is their scattering of phonons. In our test, InAs, InSb and black phosphorus, whose calculated gaps are under 0.1 eV, came within 13% of their measured conductivities. Cu, TiC and θ-TaN came within 15% of the lattice's part in published calculations that have that scattering, but W was 4 times as high. Al was about 2 to 3.5 times as high as published even without it. TiN, HfN, TaC and NbC, which were checked for their high values, were 4 to 9 times as high as published lattice parts.", "The strongest bonds set the cubic forces' share, which says little of a loosely held atom.", "The carriers' medians are weighted by the heat that each mode carries, and that of the free path needn't be the product of the other two. These medians follow whichever modes still carry the heat, so more scattering can raise them.", "Branches are counted from the lowest at each wavevector.", "The phonons' mesh has 729 wavevectors, and a listed mode's share of the heat is that of all its equivalent wavevectors together. The modes nearest Γ also stand for the longer waves that the mesh misses, so their shares, and those of the lowest frequencies, depend on the mesh.", "Tunnelling between branches is in the conductivity, and is left out of the shares of the heat and of the medians.", "An element's sites are numbered in the order in which the structure lists them.", "The heat capacity and the diffusivity too are the vibrations' alone.", "The supercells' electrons are smeared by 0.2 eV, which weakens any anomaly that comes from the Fermi surface.", "Wavevectors q are in the reciprocal axes of the conventional cell.", "The remaining notes are on the crystal's structure and ground state.", "Without a U, r²SCAN can turn an insulating sulfide or selenide with moments into a metal, as r²SCAN did GaV₄S₈ in our tests, though most such metals had no gap in HSE06 either.", "r²SCAN can give a metal moments that are too large, or that the real one lacks, and can choose the wrong order."], "caution": "Some of these results are doubtful; see the notes after them.", "values": {"conductivity_W_per_m_K": 5.9, "isotopically_pure_conductivity_W_per_m_K": 6.0, "conductivity_in_100_nm_grains_W_per_m_K": 2.9, "frequency_below_which_heat_is_carried_in_100_nm_grains_cm-1": {"50%": 48, "90%": 129}, "percent_of_heat_by_the_lowest_three_branches_in_100_nm_grains": 69, "lattice_thermal_diffusivity_mm2_per_s": 3.2, "isochoric_heat_capacity_MJ_per_m3_K": 1.83, "heat_carriers": {"median_free_path_nm": 130, "median_speed_km_per_s": 2.0, "median_lifetime_ps": 40, "percent_of_heat_capacity_that_carries_half_the_heat": 0.62}, "frequency_below_which_heat_is_carried_cm-1": {"50%": 33, "90%": 100}, "percent_of_heat_by_frequency_cm-1": {"0 to 20": 18, "20 to 40": 39, "40 to 60": 23, "60 to 80": 7, "80 to 100": 3, "100 to 120": 4, "120 to 140": 3, "over 140": 3}, "percent_of_heat_by_branch": {"1": 25, "2": 31, "3": 29, "4": 2, "5": 1, "6": 0, "7 to 42": 13}, "modes_that_carry_the_most_heat": [{"branch": 3, "at": "q = (1/9, 1/9, 1/9)", "equivalent_wavevectors": 8, "frequency_cm-1": 27, "speed_km_per_s": 4.4, "lifetime_ps": 100, "percent_of_heat": 9.3}, {"branch": 3, "at": "q = (1/3, 1/9, 1/9)", "equivalent_wavevectors": 24, "frequency_cm-1": 49, "speed_km_per_s": 4.0, "lifetime_ps": 32, "percent_of_heat": 5.0}, {"branch": 3, "at": "q = (2/9, 0, 0)", "equivalent_wavevectors": 6, "frequency_cm-1": 29, "speed_km_per_s": 4.1, "lifetime_ps": 76, "percent_of_heat": 4.3}, {"branch": 1, "at": "q = (1/9, 1/9, 1/9)", "equivalent_wavevectors": 8, "frequency_cm-1": 12, "speed_km_per_s": 1.9, "lifetime_ps": 230, "percent_of_heat": 4.2}, {"branch": 2, "at": "q = (1/9, 1/9, 1/9)", "equivalent_wavevectors": 8, "frequency_cm-1": 12, "speed_km_per_s": 1.9, "lifetime_ps": 230, "percent_of_heat": 4.2}, {"branch": 1, "at": "q = (2/9, 0, 0)", "equivalent_wavevectors": 6, "frequency_cm-1": 15, "speed_km_per_s": 2.1, "lifetime_ps": 250, "percent_of_heat": 3.9}, {"branch": 2, "at": "q = (2/9, 0, 0)", "equivalent_wavevectors": 6, "frequency_cm-1": 15, "speed_km_per_s": 2.1, "lifetime_ps": 250, "percent_of_heat": 3.9}, {"branch": 3, "at": "q = (2/9, 2/9, 0)", "equivalent_wavevectors": 12, "frequency_cm-1": 42, "speed_km_per_s": 4.0, "lifetime_ps": 40, "percent_of_heat": 3.7}], "heat_capacity_weighted_anharmonic_linewidth_percent_of_frequency": 0.95, "cubic_forces_at_classical_thermal_displacements_percent_of_harmonic": 19, "four_phonon_percent_of_heat_carrying_phonons_scattering": 7, "tunnelling_percent_of_conductivity": 3}, "structure": {"cell": {"a": 10.609}, "sites": [["Ag", "4a", 0, 0, 0], ["Zn", "4c", 0.25, 0.25, 0.25], ["Cr", "16e", 0.6259, 0.6259, 0.6259], ["Se", "16e", 0.3844, 0.3844, 0.3844], ["Se", "16e", 0.8618, 0.8618, 0.8618]], "relaxed_in": "r²SCAN", "starting_structure": "a guess, made by putting other elements into another crystal's structure, and relaxing or resizing it with learned potentials"}, "ground_state": {"method": "r²SCAN", "program": "dft", "energy_above_hull_meV_per_atom": 6, "magnetic_order": "ferromagnetic"}, "notes_on_the_results": {"notes": ["Its phonons live so long that scattering by electrons, which is left out, may well dominate. So the conductivity may be several times too high, and fall too fast with temperature.", "The conductivity would be 7% higher without four-phonon scattering, and unchanged in the relaxation-time approximation.", "Our own correction for the longest sound waves, which phono3py's mesh samples poorly, gives 15% of the conductivity.", "The grains' walls are taken to scatter every phonon. The conductivity in grains includes 0.15 W/(m K) of tunnelling, which was calculated again with the walls' scattering added to the modes' widths.", "By the fitted force constants, the lowest optical mode at Γ is 78 cm⁻¹, with 57% of its kinetic energy on Ag and 34% on Se (22% on Se2 and 12% on Se1); and the lowest mode of the waves that double the cell, at L, is 44 cm⁻¹, moving the atoms mostly across the wavevector, with 62% of its kinetic energy on Se (36% on Se2 and 26% on Se1), 21% on Cr and 15% on Ag. A mode can be low because its atoms are heavy, so these shares needn't show which atom is held most loosely.", "A separate calculation of its harmonic spectrum, by frozen waves, found no imaginary mode at its own wavevectors.", "The remaining notes are on the crystal's structure and ground state.", "The ground state's Fermi level lies about 0.3 eV below a gap of about 0.8 eV, with 1 hole between them for every 14 atoms."]}, "run_times": {"this_property": ["Drawing of randomly displaced supercells: 1 s on 4 vCPUs (AMD EPYC).", "r²SCAN single point, 60 runs (spin-polarised): from 61 s (42 atoms, 24 k-points) to 3.0 min (70 atoms, 30 k-points) on 16 vCPUs (AMD EPYC), summing to 1.8 h.", "phono3py and FourPhonon, phonon Boltzmann transport with three-phonon scattering and randomly sampled four-phonon processes, after a fit of force constants to given forces (14 atoms, 729 three-phonon q-points): 2.6 min on 16 vCPUs (AMD EPYC).", "Together these used 29 vCPU-hours."]}}